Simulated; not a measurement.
{"formula": "CuGe2Te4", "space_group": "P-42m", "property": "optical response and colour of a metal", "method": {"name": "r²SCAN+rVV10", "program": "dft", "known_error": "In our tests on 21 metals, its reflectance near 633 nm missed the measured one by 4 percentage points in the median, but by 19 to 28 in copper, TiN and AuAl₂, and in an earlier test by 38 in VN."}, "notes": ["The spectrum is that of independent particles, without local fields or spin–orbit coupling. The free electrons' damping isn't calculated, but taken as 0.1 eV. The transitions between bands are smeared by 0.1 eV, and their lifetimes, which would smooth peaks and dips, are left out.", "A reflectance is a flat surface's at normal incidence, and the colour is that of its mirror reflection in daylight. They and ε are means over polarisations. The film is free-standing and has that mean ε, and the sunlight is AM1.5G. The sphere is far smaller than the wavelength, and a value for a range is a mean over photon energy. The dip is the lowest clear local minimum from 390 to 750 nm, and its place is only rough.", "The lowest plasmon is taken as the first energy at which ε₁ rises through zero with an ε₂ under 2, or under 5 if that zero is sharp. The strongest peak of energy loss can lie far higher."], "values": {"unscreened_plasma_energy_of_free_electrons_eV": 3.26, "polarisation_of_plasmon_and_onset": "none, as they are those of the mean ε", "lowest_plasmon_eV": 0.81, "interband_onset_eV": null, "width_of_clear_window_above_plasmon_eV": 0.0, "reflectance_percent": {"450 nm": 35, "550 nm": 38, "633 nm": 42, "650 nm": 41}, "permittivity_at_633_nm": {"ε1": 10, "ε2": 14}, "dip_in_reflectance": {"wavelength_nm": 490, "reflectance_percent": 31}, "interband_ε2": {"0.5 eV": 2.6, "0.75 eV": 1.3, "1 eV": 4.8, "1.25 eV": 8.0, "1.5 eV": 9.4, "2 eV": 15, "3 eV": 11, "5 eV": 6.8}, "colour_CIELAB": {"L*": 68, "a*": 7, "b*": 5, "C*": 8}, "sunlight_absorbed_by_an_opaque_piece_percent": 61, "daylight_through_a_10_nm_film_percent": 38, "width_of_hyperbolic_range_eV": 0.0, "absorption_of_a_small_sphere_in_water_um2_per_um3": {"400 to 700 nm": 12, "700 to 1350 nm": 5.4}, "mean_interband_ε2_from_800_to_2500_nm": 5.2}, "structure": {"cell": {"a": 5.898, "c": 5.912}, "sites": [["Cu", "1a", 0, 0, 0], ["Ge", "2f", 0.5, 0, 0.5], ["Te", "4n", 0.2644, 0.2644, 0.2129]], "relaxed_in": "r²SCAN+rVV10", "starting_structure": "a calculated one from the Alexandria database"}, "ground_state": {"method": "r²SCAN+rVV10", "program": "dft", "energy_above_hull_meV_per_atom": 63, "magnetic_order": "none"}, "notes_on_the_results": {"notes": ["The free electrons' plasma energy is 3.26 eV (3.2 across c and 3.4 along c). With the transitions between bands, the lowest plasmon lies at 0.81 eV, where the mean ε₁ rises through zero and ε₂, with the free electrons' part, is 3.9. With such a loss a zero counts only if its width is under a fifth of its energy, and this one's width is 0.14 eV, which depends on the assumed damping. By axis, the lowest plasmons are: none under 8 eV (a zero at 0.84 eV is too damped) across c and 0.76 eV along c.", "Up to 8 eV, the mean ε₂ of the transitions between bands has local peaks of 15 at 2.0 eV, 13 at 3.6 eV and 8.6 at 5.6 eV. It is already over 1 at 0.3 eV, the lowest energy that is looked at, so no onset is given. It is over 1 at the plasmon, so no clear window, in which it would stay under 1, opens there.", "At 633 nm, depending on the polarisation, it reflects 39% across c and 48% along c, a contrast of 9 points.", "Between 0.5 and 5 eV, a small sphere of it in water absorbs with its most prominent peak at 0.76 eV, where its cross-section for each volume is 18 μm² per μm³ and ε is −4.2 + 3.8i for the polarisation that absorbs most. By 5 eV that cross-section has risen further, to 65. The sphere's plasmon needs ε₁ near −3.5 and a small ε₂.", "From 4.94 eV to 5.52 eV, ε₁ is negative for one polarisation and positive for another, and that is the widest of several such stretches. But to count as hyperbolic it has to be larger in size than ε₂ in both, and no such range is 0.05 eV wide. Within that stretch it comes nearest at 5.21 eV, where ε is 1.4 + 7.3i across c and −1.3 + 6.6i along c."]}, "run_times": {"this_property": ["r²SCAN+rVV10 single point with independent-particle optics (7 atoms, 288 k-points, 144-point k-mesh for the optics, 113 bands, k·p interpolation between the k-points): 63 s on 4 vCPUs (AMD EPYC)."]}}